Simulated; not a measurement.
{"formula": "KGaCl3", "space_group": "P2_1/c", "property": "refractive index and optical absorption", "method": {"name": "r²SCAN+rVV10 by independent particles, moved to HSE06's gap, without excitons, local fields, phonons or spin–orbit coupling", "program": "dft", "known_error": "In our tests on 54 crystals with direct gaps over 1.2 eV, it missed the refractive index measured below the gap by 3% on average, while Abbe numbers were about a quarter too high, and absorption near the edge was often only half the measured."}, "notes": ["The onsets rest on HSE06's gap, which is too narrow in such halides, and leave out excitons, which lower a real edge and so take back part of that error. In our tests on five, that gap lay from 1.5 eV under the measured edge of absorption to 0.3 above it.", "Coordinates of k are in the reciprocal axes of the conventional cell.", "The remaining notes are on the crystal's structure and ground state.", "The gap of a halide in r²SCAN+rVV10 is typically 25 to 35% too narrow, by our tests."], "caution": "The crystal's structure or ground state is in some doubt; see the notes after the results.", "values": {"refractive_index_at_long_wavelengths": 1.7, "electronic_permittivity": 2.89, "refractive_index_at_589_nm": 1.73, "birefringence_at_long_wavelengths": 0.006, "birefringence_at_589_nm": 0.005, "abbe_number": 33, "onset_of_direct_absorption_at_1_per_μm_eV": 5.33, "onset_above_band_gap_eV": 0.07, "onset_of_direct_absorption_at_10_per_μm_eV": 5.33, "direct_absorption_at_589_nm_per_μm": 0, "efficiency_of_an_ideal_solar_cell_0.5_μm_thick_by_direct_absorption_percent": 0.0}, "structure": {"cell": {"a": 7.034, "b": 8.246, "c": 11.692, "beta": 122.56}, "sites": [["K", "4e", 0.2982, 0.1375, 0.251], ["Ga", "4e", 0.3603, 0.5987, 0.4342], ["Cl", "4e", 0.102, -0.0139, 0.7266], ["Cl", "4e", 0.1829, 0.6887, 0.5327], ["Cl", "4e", 0.5328, 0.6796, 0.9176]], "relaxed_in": "r²SCAN+rVV10", "starting_structure": "a calculated one from the Open Quantum Materials Database"}, "ground_state": {"method": "r²SCAN+rVV10", "program": "dft", "energy_above_hull_meV_per_atom": 16, "magnetic_order": "none"}, "notes_on_the_results": {"notes": ["Every transition is moved up by 0.71 eV, which makes the least direct gap 5.33 eV, as in HSE06. The band gap in HSE06 is 5.26 eV, and without phonons nothing is absorbed between the two.", "The transition across r²SCAN+rVV10's least direct gap, at the zone-boundary point k = (0, 0.5, 0.5), is allowed: its Kane energy 2|p|²/m is 1.57 eV, as a mean over polarisations. Several states lie at each end, and the Kane energy is summed over those at one end.", "Up to 12 eV, the mean ε₂, smoothed by 0.1 eV, has 7 peaks, of which the lowest in energy and the most prominent are 3.2 at 5.5 eV, 2.4 at 6.1 eV, 4.7 at 8.4 eV and 4.7 at 10.3 eV.", "The remaining notes are on the crystal's structure and ground state.", "The crystal's relaxation moved far from the starting structure.", "The crystal lies 16 meV per atom above another structure of this formula, one built by analogy with a form of KInBr₃, in space group P-3."]}, "run_times": {"this_property": ["HSE06 single point with band energies (20 atoms, 12 k-points, bands at 6 k-points): 14 s on 16 vCPUs (AMD EPYC).", "r²SCAN+rVV10 single point with independent-particle optics (20 atoms, 36 k-points, 187 bands, k·p interpolation between the k-points): 19 s on 16 vCPUs (AMD EPYC).", "r²SCAN+rVV10 single point with independent-particle optics (20 atoms, 36 k-points, 1 k-point for the optics, 56 empty bands): 15 s on 16 vCPUs (AMD EPYC).", "Together these used 13 vCPU-minutes."]}}